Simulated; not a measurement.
{"formula": "Cu2RhF6", "space_group": "Pnnm", "property": "Bader charges", "method": {"name": "r²SCAN+U (U = 3 eV on Cu), with Bader's analysis of the density", "program": "our DFT code", "known_error": "In our tests on over 100 crystals, our DFT code's and VASP's mean charges of an element differed by 0.01 e in the median, and by about 0.3 e at most, in perchlorates, where our DFT code's match a calculation with all the electrons."}, "notes": ["A Bader charge is not an oxidation state: in a salt it's usually smaller, and in an alloy it also counts how the atoms share the space.", "Our own script averages the atoms' charges, and gives any maximum of the density on a bond between two like atoms of a non-metal or metalloid to those atoms.", "Electrons between the atoms, as in an electride, count as an atom's unless the density has a maximum there.", "The remaining notes are on the crystal's structure and ground state.", "r²SCAN+U can choose the wrong magnetic order, or give one to a crystal that really has none."], "caution": "The crystal's structure or ground state is in some doubt; see the notes after the results.", "structure": {"cell": {"a": 4.699, "b": 5.628, "c": 8.721}, "sites": [["Cu", "4e", 0, 0, 0.1855], ["Rh", "2c", 0, 0.5, 0], ["F", "4g", 0.1788, 0.1777, 0], ["F", "8h", 0.2427, 0.6457, 0.1619]], "relaxed_in": "r²SCAN+U (U = 3 eV on Cu)", "starting_structure": "a calculated one from the Alexandria database"}, "values": {"mean_charges_e": {"Cu": 1.18, "Rh": 1.64, "F": -0.67}, "mean_basin_volumes_Å3": {"Cu": 10.8, "Rh": 12.4, "F": 13.5}}, "ground_state": {"method": "r²SCAN+U", "program": "our DFT code", "energy_above_hull_meV_per_atom": 106, "magnetic_order": "ferromagnetic", "kind_of_order_is_decided_in_this_method": false}, "notes_on_the_results": {"notes": ["The remaining notes are on the crystal's structure and ground state.", "The magnetic order is undecided, since the lowest states are too close to rank with confidence.", "The crystal comes out as a metal with its U, which suits insulators: a U favours moments, and an order of charges or orbitals that would open a gap can be missed."]}, "run_times": {"this_property": ["Our DFT code, r²SCAN+U single point with Bader charges (18 atoms, 384 k-points, spin-polarised): 61 s on 16 vCPUs (AMD EPYC)."]}}